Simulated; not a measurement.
{"material": "amorphous Zr₆₄Si₃₆", "family": "amorphous metals", "design": {"base": "Zr", "second": "Si", "second_percent": 36, "third": null, "third_percent": 0, "fourth": null, "fourth_percent": 0}, "nominal_atomic_percent": {"Si": 36.0, "Zr": 64.0}, "method": "One cell of this glass, which learned potentials quenched from the melt and DFT then relaxed. One cell's values scatter about the glass's. So fast a quench leaves more disorder than a real glass has, and the composition may really crystallise or unmix. VASP then calculated the cells in r²SCAN at one k-point, without spin. A cell counts as relaxed if no force is over 0.15 eV/Å. For the moduli, our DFT code relaxed the atoms of this cell further, to a tolerance of 0.01 eV/Å, in r²SCAN at one k-point, at VASP's volume and with spin treated as in VASP. Atoms moved by up to 0.84 Å, so the moduli are of a slightly different structure from the other values'. Our DFT code then relaxed the atoms again under each of six strains, at ±1%. A cell gives no moduli if an atom then moves by over 0.15 Å. One k-point is coarse for a metal, so a finer mesh could move the moduli either way. The moduli are Voigt's averages, an upper bound. Neighbours are counted within the mean of their solid-angle shells, and their means are over the atoms. The mean bond length averages each kind of bond's median. The formation energy is from the elements' crystals and molecules, whose runs had their own cutoff and k-meshes, with no correction.", "check_against_measurements": {"summary": "Against measurements on amorphous metals, this method's mean error, and its root-mean-square error in a change, were: density 3% high and 9% (31 cases); Young's modulus 9% low and 17% (58 cases, and 2 with no value). Over amorphous materials of all sorts, they were 1% high and 2% for 50 bond lengths, and 1% high and 13% for 53 coordination numbers. No formation energy or thermal conductivity was compared. Magnetisations were compared almost only for alloys rich in Fe, Co and Ni. The spins start parallel, so a dilute alloy can keep a moment here and really be no ferromagnet, as Co₄₅Y₅₅ did, with 0.12 T. Moduli for which DFT relaxed the atoms under strain, as here, weren't compared with measurements. In those that were, a learned potential proposed how the atoms shift, which relaxes them less fully, and so gives stiffer values. So this record's method is probably further below measured moduli, on average, than that comparison shows.", "properties": {"density": {"bar": "missed, with an error in a change of 9%, against a bar of 5.5% and 80% for predicting no change", "least_change_taken_as_resolved": "10%"}, "Young's modulus": {"bar": "unchecked", "least_change_taken_as_resolved": "22%"}}}, "atoms_in_the_cell": {"Si": 36, "Zr": 64}, "density_g_per_cm3": 5.758, "youngs_modulus_gpa": 129.117, "mean_coordination": 11.84, "mean_bond_length_angstrom": 3.04, "formation_energy_ev_per_atom": -0.59, "bulk_modulus_gpa": 118.244, "shear_modulus_gpa": 48.982, "failures": [], "structure_from_the_learned_potential": {"cubic_cell_side_angstrom": 12.563, "positions_angstrom": {"Si": [[6.934, 4.408, 9.749], [10.845, 8.438, 1.18], [2.485, 11.822, 5.005], [9.719, 3.095, 12.293], [9.133, 3.776, 6.795], [11.823, 7.639, 4.307], [6.94, 6.888, 10.349], [7.635, 8.956, 7.4], [8.293, 9.791, 3.679], [5.365, 5.709, 6.248], [0.911, 3.714, 1.128], [4.756, 3.63, 4.956], [3.193, 4.754, 1.705], [5.621, 1.209, 1.173], [2.498, 12.357, 12.396], [10.312, 10.621, 10.838], [1.419, 10.871, 2.741], [3.878, 8.649, 8.864], [8.188, 1.015, 6.546], [6.438, 10.066, 12.253], [1.763, 9.274, 7.767], [3.802, 3.707, 7.54], [1.738, 8.641, 11.98], [1.857, 7.348, 4.473], [12.279, 11.693, 9.986], [10.738, 6.966, 8.697], [3.61, 7.504, 1.393], [4.792, 11.816, 4.574], [12.151, 5.669, 10.524], [3.655, 0.051, 8.839], [0.008, 3.273, 4.961], [6.791, 6.178, 2.474], [3.595, 5.149, 10.939], [10.855, 12.522, 1.872], [11.656, 1.419, 9.05], [11.265, 11.29, 6.025]], "Zr": [[10.9, 1.618, 6.462], [10.589, 5.27, 5.105], [7.36, 4.904, 4.723], [8.365, 1.246, 1.558], [9.905, 8.803, 5.946], [7.009, 2.634, 11.83], [6.632, 7.931, 5.048], [6.07, 10.048, 9.362], [1.62, 5.973, 12.41], [8.071, 6.103, 7.769], [0.622, 5.364, 3.244], [1.73, 7.224, 9.539], [3.878, 1.276, 6.293], [0.005, 10.776, 0.155], [3.537, 7.701, 6.409], [3.318, 2.689, 0.001], [0.866, 9.725, 5.305], [12.192, 3.189, 11.306], [8.604, 4.452, 1.69], [2.286, 10.525, 10.181], [1.018, 12.052, 7.514], [11.478, 4.326, 8.125], [11.243, 10.174, 3.266], [0.899, 8.285, 2.053], [9.138, 10.489, 0.939], [4.924, 12.407, 11.443], [6.92, 11.053, 5.896], [6.468, 3.249, 7.181], [4.493, 8.035, 11.382], [0.726, 1.041, 1.197], [3.986, 10.662, 6.952], [6.342, 11.398, 2.319], [0.213, 7.009, 6.781], [8.985, 2.643, 4.284], [11.228, 5.638, 0.762], [5.641, 5.483, 12.536], [3.723, 9.436, 3.75], [1.589, 1.098, 10.343], [9.013, 2.385, 9.223], [4.279, 6.122, 3.707], [8.33, 7.456, 0.135], [3.556, 10.192, 0.821], [5.623, 3.583, 2.286], [4.831, 5.989, 8.81], [11.256, 2.749, 2.409], [0.157, 0.437, 4.241], [7.927, 12.082, 11.032], [2.214, 4.92, 5.915], [2.42, 2.861, 3.516], [3.456, 0.28, 2.495], [6.321, 1.392, 4.336], [8.92, 8.694, 9.703], [11.647, 8.166, 11.288], [9.304, 7.31, 3.071], [6.38, 0.399, 8.496], [9.356, 5.395, 10.741], [9.557, 11.752, 8.24], [11.789, 9.525, 8.435], [10.649, 0.62, 11.682], [1.8, 4.303, 9.349], [9.305, 12.27, 4.269], [4.641, 2.686, 9.76], [1.22, 2.343, 7.347], [6.138, 8.585, 1.904]]}}, "structure_relaxed_by_dft": {"cubic_cell_side_angstrom": 12.547, "positions_angstrom": {"Si": [[6.902, 4.404, 9.732], [10.874, 8.502, 1.032], [2.519, 11.742, 5.015], [9.731, 3.091, 12.186], [9.077, 3.698, 6.806], [11.819, 7.68, 4.403], [6.93, 6.925, 10.237], [6.429, 8.538, 7.546], [8.29, 9.753, 3.662], [5.366, 5.621, 6.212], [0.94, 3.724, 1.138], [4.751, 3.601, 4.934], [3.17, 4.779, 1.703], [5.633, 1.245, 1.307], [2.553, 12.387, 12.398], [10.225, 10.534, 10.783], [1.431, 10.836, 2.781], [3.997, 8.603, 8.871], [8.198, 1.055, 6.526], [6.49, 10.096, 12.316], [1.788, 9.235, 7.77], [3.771, 3.61, 7.593], [1.802, 8.608, 11.999], [1.855, 7.307, 4.516], [12.273, 11.603, 9.975], [10.432, 7.03, 8.205], [3.579, 7.487, 1.381], [4.862, 11.72, 4.659], [12.192, 5.652, 10.449], [3.779, 12.51, 8.929], [12.462, 3.31, 4.96], [6.876, 6.182, 2.479], [3.596, 5.041, 10.943], [10.843, 12.542, 1.894], [11.664, 1.426, 9.048], [11.216, 11.285, 5.978]], "Zr": [[10.909, 1.613, 6.471], [10.527, 5.451, 5.366], [7.384, 4.801, 4.706], [8.375, 1.313, 1.559], [9.743, 8.791, 5.923], [6.978, 2.726, 11.895], [6.715, 7.792, 4.933], [5.865, 10.297, 9.612], [1.619, 5.961, 12.347], [7.914, 6.009, 7.672], [0.499, 5.372, 3.283], [1.861, 7.195, 9.568], [3.81, 1.235, 6.315], [0.04, 10.732, 0.135], [3.684, 7.724, 6.364], [3.304, 2.7, 0.001], [0.853, 9.71, 5.315], [12.222, 3.173, 11.275], [8.677, 4.457, 1.65], [2.362, 10.466, 10.174], [1.05, 12.003, 7.514], [11.437, 4.321, 8.11], [11.223, 10.158, 3.234], [0.872, 8.24, 2.07], [9.121, 10.555, 0.997], [4.997, 12.465, 11.588], [7.006, 10.837, 6.032], [6.416, 3.194, 7.165], [4.578, 8.021, 11.4], [0.739, 1.031, 1.195], [4.06, 10.591, 7.006], [6.362, 11.402, 2.404], [0.29, 7.016, 6.88], [9.126, 2.661, 4.315], [11.23, 5.718, 0.594], [5.642, 5.518, 12.522], [3.696, 9.358, 3.737], [1.626, 1.06, 10.281], [9.01, 2.411, 9.236], [4.297, 6.114, 3.707], [8.348, 7.519, 0.026], [3.586, 10.199, 0.855], [5.646, 3.635, 2.294], [4.773, 5.919, 8.774], [11.252, 2.77, 2.321], [0.167, 0.428, 4.231], [7.949, 12.169, 11.067], [2.243, 4.922, 5.935], [2.373, 2.912, 3.53], [3.466, 0.287, 2.572], [6.333, 1.359, 4.376], [8.701, 8.826, 9.271], [11.721, 8.181, 11.08], [9.438, 7.297, 3.009], [6.457, 0.431, 8.475], [9.349, 5.452, 10.61], [9.636, 11.873, 8.315], [11.711, 9.553, 8.298], [10.69, 0.591, 11.658], [1.798, 4.283, 9.286], [9.232, 12.254, 4.219], [4.743, 2.684, 9.831], [1.162, 2.342, 7.278], [6.124, 8.57, 1.891]]}}, "run_times": ["tight r²SCAN relaxation in our DFT code, 6 runs (100 atoms): 29 to 67 s each on 16 vCPUs (AMD EPYC, Intel Xeon).", "r²SCAN relaxations in our DFT code at a strain of each sign, 28 runs (100 atoms): 32 to 194 s each on 16 vCPUs (AMD EPYC, Intel Xeon)."]}